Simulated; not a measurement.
{"formula": "InN", "space_group": "P6_3mc", "property": "relaxed structure and ground state", "method": {"name": "PBE", "program": "VASP 6.6.1", "in_general": "The crystal is relaxed with density functional theory in VASP, a plane-wave PAW code, using PBE, a GGA functional, with spin. DFT starts from a learned potential's guess (PET-MAD or PET-OMat) where that lies near the starting structure, and from the starting structure too where the guess goes far. A few collinear magnetic orders are tried wherever a moment survives, and the relaxation keeps the starting symmetry unless such an order lowers it. All this is at 0 K, for perfectly ordered crystals, without zero-point energy, spin–orbit coupling, a Hubbard U or long-range dispersion forces. VASP gives the energies, forces and stresses, and our own optimiser moves the atoms and the cell, with the stress corrected for the finite cutoff."}, "structure": {"cell": {"a": 3.58, "c": 5.786}, "sites": [["In", "2b", "1/3", "2/3", 0], ["N", "2b", "1/3", "2/3", 0.3788]], "relaxed_in": "PBE", "starting_structure": "a measured one from the Crystallography Open Database", "before_relaxation": {"space_group": "P6_3mc", "cell": {"a": 3.533, "c": 5.693}, "sites": [["In", "2b", "1/3", "2/3", 0], ["N", "2b", "1/3", "2/3", 0.375]]}}, "values": {"volume_Å3_per_atom": 16.05, "density_g_per_cm3": 6.66, "formation_energy_eV_per_atom": 0.11, "band_gap_eV": 0.0, "magnetic_order": "none"}, "measured": ["Measured at an unlisted temperature: a = 3.533 Å and c = 5.693 Å (Juza and Hahn, Zeitschrift für anorganische und allgemeine Chemie, 1938; COD 1010169). Cells that old were often given in kX units, and so may be 0.2% too short. The relaxed volume is 4.4% larger. In the measured cell, the relaxed fractional coordinates put every atom within 0.02 Å of its measured place."], "notes_on_the_results": {"notes": ["Relaxed InN: space group P6_3mc, 4 atoms in the primitive cell, 16.05 Å³ per atom, 6.66 g/cm³", "Neighbours: In has 4 N (3 at 2.18 and 1 at 2.19 Å) [InN₄ tetrahedron]. N has 4 In (3 at 2.18 and 1 at 2.19 Å). The shortest In–In distance is 3.56 Å.", "Formation energy: 0.110 eV per atom, from tetragonal In (space group I4/mmm) and N₂ molecules.", "Magnetism: no moments survive from a start with parallel spins.", "Band gap (PBE): none, or under 0.05 eV, as the valence and conduction bands touch or nearly do. The density of states at the Fermi level, averaged over about 0.1 eV, is under 0.02 per eV per atom."]}, "run_times": {"this_calculation": ["VASP, PBE single point (4 atoms, 100 k-points, spin-polarised, light settings): 14 s on 16 vCPUs (AMD EPYC).", "The learned potential PET-OMat, finite-difference Hessian to precondition DFT's relaxation, 2 runs (4 atoms): 8 to 11 s each on 4 vCPUs (AMD EPYC).", "VASP, PBE relaxation, 2 runs (4 atoms): 27 s (486 k-points, 3 steps) and 42 s (2,025 k-points, 2 steps) on 16 vCPUs (AMD EPYC).", "VASP, PBE single point with band energies (4 atoms, 847 k-points, bands at 620 k-points): 61 s on 16 vCPUs (AMD EPYC).", "Together these used 40 vCPU-minutes."]}}